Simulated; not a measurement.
{"formula": "TaMn3Pt12", "space_group": "P4/mmm", "property": "Bader charges", "method": {"name": "r²SCAN, with Bader's analysis of the density", "program": "our DFT code", "known_error": "In our tests on over 100 crystals, our DFT code's and VASP's mean charges of an element differed by 0.01 e in the median, and by about 0.3 e at most, in perchlorates, where our DFT code's match a calculation with all the electrons."}, "notes": ["Sites are numbered by element in the order of the structure's list, and are given only where an element's atoms differ by 0.05 e or more.", "A Bader charge is not an oxidation state: in a salt it's usually smaller, and in an alloy it also counts how the atoms share the space.", "Our own script averages the atoms' charges, and gives any maximum of the density on a bond between two like atoms of a non-metal or metalloid to those atoms.", "Electrons between the atoms, as in an electride, count as an atom's unless the density has a maximum there.", "The values leave out spin–orbit coupling.", "The remaining notes are on the crystal's structure and ground state.", "r²SCAN can give a metal moments that are too large, or that the real one lacks, and can choose the wrong order."], "caution": "The crystal's structure or ground state is in some doubt; see the notes after the results.", "structure": {"cell": {"a": 3.935, "c": 15.645}, "sites": [["Ta", "1a", 0, 0, 0], ["Mn", "1b", 0, 0, 0.5], ["Mn", "2g", 0, 0, 0.2548], ["Pt", "1c", 0.5, 0.5, 0], ["Pt", "1d", 0.5, 0.5, 0.5], ["Pt", "2h", 0.5, 0.5, 0.2503], ["Pt", "4i", 0, 0.5, 0.1241], ["Pt", "4i", 0, 0.5, 0.376]], "relaxed_in": "r²SCAN", "starting_structure": "a calculated one from the Alexandria database"}, "values": {"mean_charges_e": {"Ta": 1.88, "Mn": 1.12, "Pt": -0.44}, "charges_of_unlike_sites_e": {"Pt1": -0.56, "Pt2": -0.36, "Pt3": -0.4, "Pt4": -0.49, "Pt5": -0.39}, "mean_basin_volumes_Å3": {"Ta": 11.4, "Mn": 9.7, "Pt": 16.8}}, "ground_state": {"method": "r²SCAN", "program": "our DFT code", "energy_above_hull_meV_per_atom": 11, "magnetic_order": "ferromagnetic", "kind_of_order_is_decided_in_this_method": false}, "notes_on_the_results": {"notes": ["The remaining notes are on the crystal's structure and ground state.", "The magnetic order is undecided, since the lowest states are too close to rank with confidence."]}, "run_times": {"this_property": ["Our DFT code, r²SCAN single point with Bader charges (16 atoms, 1,152 k-points, spin-polarised): 2.5 min on 16 vCPUs (Intel Xeon)."]}}